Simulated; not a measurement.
{"material": "amorphous Al₀.₈B₀.₂O₁.₅ on monolayer MoS₂", "family": "amorphous insulators on monolayer channels", "design": {"channel": "MoS2", "host": "Al", "guest": "B", "share": 0.2, "nitrogen": 0}, "what": "one cell of amorphous Al₀.₈B₀.₂O₁.₅", "formula": "Al40B10O75", "method": "Quenched from the melt with the learned potential PET-MAD, which also gave the vibrations, and relaxed with its cell in r²SCAN (our DFT code). The gap with vibrations is from one snapshot, so its difference from the gap at rest is noisy. A gap is at Γ. It passes over one filled level for every 20 anions, and up to as many empty ones that are spread over fewer than ten atoms. Our DFT code is version 0.2.0, and VASP is version 6.6.1, in our patched build r10. PET-MAD gives forces in two ways, as the gradient of its energy and by a quicker direct prediction, which needn't agree with it. This cell was quenched with the gradient, and the glasses in the method's own check against measurements with the direct forces. The optical permittivity is from r²SCAN in VASP.", "check_against_measurements": {"summary": "This method failed its check, against 20 barriers for holes by photoemission on MoS₂ and WS₂ of one or more layers. A change of insulator was 1.31 eV off (root mean square), where 0.5 was allowed and predicting no change gives 1.28. The values were 1.0 eV off, and the worst, one each of TiO₂ and ZnO, 2.5 eV. Three changes of channel on silica were 0.95 eV off, against 0.57. Six conduction edges by internal photoemission were from 0.4 eV too low to 1.4 eV too high. These figures are from before hydrogen was tethered to the anions in the melt. The channel's gap, which the barrier for electrons subtracts, is unchecked, as are the density, the permittivity and the bonds.", "properties": {}}, "caveats": ["By our own rule, a cell is partly crystallised if its cations' strongest Bragg peak is over half a perfect crystal's. Glassy ones have 0.15 to 0.4 of it, and some lie between.", "The hybrid's gaps of these glasses can miss those of real films by about 2 eV either way. Silica's is 9.9 eV against a measured 8.9 (Afanas'ev and Stesmans, 2000)."], "quench_ps": 14.4, "partly_crystallised": false, "density_g_cm3": 2.676, "optical_permittivity_zz": 2.494, "gap_ev": {"r2scan": 4.365, "hse06": 5.487, "dielectric_dependent_pbe0": 7.758, "dielectric_dependent_pbe0_with_vibrations": 7.675}, "cations": {"Al": {"anions_around": 4.425, "median_bond_angstrom": 1.803}, "B": {"anions_around": 3.0, "median_bond_angstrom": 1.37}}, "largest_force_left_ev_angstrom": 0.022, "structure_from_learned_potential": {"lattice_angstrom": [[11.4, 0.0, 0.0], [0.0, 11.4, 0.0], [0.0, 0.0, 11.4]], "sites_fractional": [["O", 0.6219, 0.6667, 0.0475], ["O", 0.3626, 0.8945, 0.3028], ["B", 0.7142, 0.9463, 0.0323], ["O", 0.8161, 0.8689, 0.7322], ["Al", 0.7728, 0.6062, 0.0509], ["O", 0.2528, 0.4103, 0.6023], ["O", 0.9828, 0.722, 0.7763], ["Al", 0.4855, 0.257, 0.4901], ["Al", 0.8658, 0.1966, 0.2972], ["O", 0.9739, 0.0664, 0.6033], ["O", 0.9816, 0.2854, 0.6818], ["O", 0.4047, 0.4889, 0.7943], ["Al", 0.612, 0.2245, 0.2461], ["Al", 0.384, 0.4736, 0.6371], ["O", 0.5577, 0.0828, 0.8001], ["Al", 0.9051, 0.5679, 0.8004], ["O", 0.016, 0.8402, 0.517], ["B", 0.8624, 0.9338, 0.2811], ["O", 0.3968, 0.8437, 0.5021], ["Al", 0.1607, 0.5587, 0.3182], ["O", 0.9445, 0.8445, 0.2885], ["O", 0.0358, 0.6473, 0.3074], ["O", 0.7926, 0.0328, 0.047], ["Al", 0.0716, 0.0929, 0.2343], ["O", 0.4681, 0.8544, 0.9228], ["O", 0.8991, 0.0447, 0.2645], ["Al", 0.3399, 0.7755, 0.9702], ["O", 0.4786, 0.4077, 0.5342], ["O", 0.6775, 0.5175, 0.4336], ["O", 0.2762, 0.668, 0.3519], ["O", 0.0209, 0.6312, 0.542], ["Al", 0.5305, 0.7064, 0.6781], ["Al", 0.4811, 0.9564, 0.7996], ["O", 0.5532, 0.8601, 0.6998], ["O", 0.763, 0.2777, 0.2097], ["O", 0.5033, 0.1194, 0.2025], ["Al", 0.355, 0.1578, 0.1655], ["Al", 0.2855, 0.7809, 0.2372], ["O", 0.7454, 0.9011, 0.2877], ["O", 0.8882, 0.2412, 0.4373], ["Al", 0.9745, 0.73, 0.1727], ["O", 0.2159, 0.8693, 0.9477], ["Al", 0.9674, 0.7313, 0.4186], ["B", 0.2264, 0.1423, 0.9729], ["O", 0.1688, 0.2387, 0.0271], ["O", 0.6628, 0.7072, 0.6001], ["Al", 0.6436, 0.0573, 0.4693], ["O", 0.4576, 0.5265, 0.0391], ["Al", 0.2249, 0.3829, 0.061], ["O", 0.3227, 0.0997, 0.0264], ["Al", 0.3265, 0.7011, 0.4967], ["O", 0.5519, 0.3097, 0.357], ["Al", 0.9891, 0.2201, 0.5481], ["Al", 0.9296, 0.0525, 0.9846], ["O", 0.2207, 0.0061, 0.5207], ["O", 0.5604, 0.6668, 0.8246], ["O", 0.6845, 0.111, 0.3285], ["O", 0.5356, 0.9622, 0.3916], ["O", 0.2522, 0.4553, 0.9321], ["O", 0.7992, 0.1388, 0.7533], ["O", 0.9537, 0.9698, 0.8582], ["Al", 0.4679, 0.4176, 0.1437], ["Al", 0.7295, 0.7421, 0.2917], ["O", 0.6508, 0.4625, 0.9031], ["O", 0.9939, 0.2276, 0.1998], ["O", 0.8142, 0.706, 0.4216], ["Al", 0.2249, 0.1359, 0.4221], ["B", 0.9726, 0.5559, 0.6222], ["O", 0.3659, 0.1823, 0.451], ["O", 0.3124, 0.6529, 0.8833], ["O", 0.1713, 0.502, 0.168], ["B", 0.3112, 0.5347, 0.8729], ["B", 0.0677, 0.5147, 0.0969], ["O", 0.5992, 0.3395, 0.1276], ["Al", 0.6054, 0.9899, 0.2438], ["Al", 0.8934, 0.2638, 0.7967], ["Al", 0.0699, 0.7598, 0.6494], ["O", 0.8344, 0.4086, 0.831], ["O", 0.7762, 0.4615, 0.1046], ["O", 0.0751, 0.0716, 0.3875], ["O", 0.5923, 0.1691, 0.5655], ["B", 0.7111, 0.3966, 0.8273], ["O", 0.9338, 0.206, 0.9434], ["O", 0.1771, 0.4452, 0.4128], ["Al", 0.1019, 0.8847, 0.0515], ["Al", 0.7516, 0.6076, 0.5233], ["O", 0.7327, 0.9712, 0.5497], ["Al", 0.51, 0.6497, 0.1637], ["Al", 0.6024, 0.7735, 0.9376], ["O", 0.1772, 0.1014, 0.874], ["O", 0.965, 0.82, 0.0279], ["O", 0.2226, 0.7454, 0.5974], ["B", 0.4307, 0.9014, 0.3983], ["O", 0.4833, 0.5168, 0.2621], ["O", 0.848, 0.5576, 0.6347], ["O", 0.2307, 0.1297, 0.2559], ["O", 0.7301, 0.8619, 0.9424], ["O", 0.0276, 0.5147, 0.7171], ["O", 0.142, 0.2587, 0.4989], ["O", 0.3506, 0.3206, 0.1393], ["O", 0.0512, 0.4144, 0.0345], ["Al", 0.8839, 0.0107, 0.7185], ["Al", 0.6994, 0.8555, 0.6379], ["Al", 0.8895, 0.8099, 0.8761], ["O", 0.1497, 0.8069, 0.1735], ["Al", 0.2721, 0.8977, 0.6131], ["O", 0.3777, 0.7341, 0.1193], ["O", 0.817, 0.691, 0.1742], ["O", 0.0558, 0.0302, 0.0855], ["O", 0.0027, 0.6066, 0.0825], ["O", 0.3376, 0.9485, 0.7448], ["O", 0.6581, 0.3209, 0.7536], ["O", 0.6176, 0.9321, 0.1005], ["Al", 0.0167, 0.2696, 0.0546], ["Al", 0.6477, 0.1722, 0.7201], ["O", 0.4236, 0.6244, 0.5945], ["O", 0.8261, 0.6489, 0.9096], ["Al", 0.522, 0.5352, 0.8988], ["Al", 0.5488, 0.4597, 0.3956], ["Al", 0.1994, 0.9625, 0.8217], ["Al", 0.065, 0.9838, 0.5137], ["B", 0.7198, 0.3689, 0.1414], ["B", 0.1911, 0.3731, 0.5072], ["O", 0.1282, 0.9021, 0.7017], ["O", 0.5799, 0.7273, 0.2767]]}, "structure_after_r2scan": {"lattice_angstrom": [[11.451, -0.115, -0.17], [-0.115, 11.761, 0.194], [-0.17, 0.194, 11.005]], "sites_fractional": [["O", 0.6236, 0.6602, 0.0476], ["O", 0.3712, 0.8857, 0.2959], ["B", 0.7104, 0.9502, 0.0244], ["O", 0.8235, 0.8573, 0.7291], ["Al", 0.7762, 0.6083, 0.0551], ["O", 0.2546, 0.4038, 0.6045], ["O", 0.9967, 0.7239, 0.786], ["Al", 0.4868, 0.2558, 0.4979], ["Al", 0.8603, 0.1867, 0.2843], ["O", 0.9822, 0.0669, 0.6057], ["O", 0.9575, 0.292, 0.6678], ["O", 0.3974, 0.4935, 0.7994], ["Al", 0.6089, 0.2276, 0.247], ["Al", 0.384, 0.4703, 0.6391], ["O", 0.5612, 0.0753, 0.8128], ["Al", 0.9092, 0.5698, 0.8116], ["O", 0.0193, 0.8448, 0.5174], ["B", 0.8622, 0.9316, 0.2763], ["O", 0.4023, 0.8391, 0.5053], ["Al", 0.152, 0.5618, 0.3248], ["O", 0.9438, 0.8456, 0.2834], ["O", 0.033, 0.6526, 0.3114], ["O", 0.7957, 0.0296, 0.0349], ["Al", 0.0669, 0.0895, 0.2318], ["O", 0.4696, 0.8434, 0.924], ["O", 0.8986, 0.0404, 0.26], ["Al", 0.3365, 0.7728, 0.9664], ["O", 0.4828, 0.4007, 0.547], ["O", 0.6816, 0.5144, 0.4509], ["O", 0.2724, 0.6652, 0.3567], ["O", 0.0277, 0.6405, 0.549], ["Al", 0.5285, 0.7092, 0.6713], ["Al", 0.4879, 0.9503, 0.8041], ["O", 0.5582, 0.8587, 0.7017], ["O", 0.758, 0.2738, 0.195], ["O", 0.4975, 0.1269, 0.2052], ["Al", 0.3502, 0.1668, 0.1663], ["Al", 0.2887, 0.7741, 0.2353], ["O", 0.7445, 0.9014, 0.2847], ["O", 0.8824, 0.2298, 0.4276], ["Al", 0.9749, 0.7277, 0.1712], ["O", 0.2202, 0.8748, 0.9474], ["Al", 0.9686, 0.7379, 0.4203], ["B", 0.2228, 0.1551, 0.9613], ["O", 0.163, 0.2475, 0.0107], ["O", 0.6588, 0.7127, 0.5932], ["Al", 0.6478, 0.0603, 0.4724], ["O", 0.4579, 0.5274, 0.0408], ["Al", 0.2147, 0.3872, 0.0624], ["O", 0.3209, 0.1196, 0.0197], ["Al", 0.3241, 0.7017, 0.5023], ["O", 0.5614, 0.3094, 0.3658], ["Al", 0.9849, 0.2156, 0.5437], ["Al", 0.9305, 0.0528, 0.973], ["O", 0.2333, 0.005, 0.5131], ["O", 0.5587, 0.6644, 0.8212], ["O", 0.6862, 0.1112, 0.3245], ["O", 0.5385, 0.9638, 0.3939], ["O", 0.2417, 0.4692, 0.9356], ["O", 0.8017, 0.1165, 0.7475], ["O", 0.9598, 0.9641, 0.8547], ["Al", 0.461, 0.4193, 0.1501], ["Al", 0.7295, 0.7476, 0.2898], ["O", 0.6361, 0.4515, 0.8748], ["O", 0.9893, 0.2184, 0.1888], ["O", 0.8158, 0.7104, 0.4246], ["Al", 0.2237, 0.1395, 0.4222], ["B", 0.9786, 0.5656, 0.6318], ["O", 0.3633, 0.193, 0.4498], ["O", 0.3068, 0.658, 0.8748], ["O", 0.1651, 0.5087, 0.1725], ["B", 0.3052, 0.5429, 0.8727], ["B", 0.059, 0.5131, 0.1017], ["O", 0.5895, 0.3448, 0.1289], ["Al", 0.6033, 0.9975, 0.2397], ["Al", 0.8709, 0.261, 0.7848], ["Al", 0.0771, 0.7646, 0.6547], ["O", 0.8422, 0.4224, 0.8461], ["O", 0.7653, 0.4646, 0.1019], ["O", 0.0746, 0.0738, 0.3913], ["O", 0.5941, 0.1639, 0.5716], ["B", 0.7245, 0.3955, 0.8341], ["O", 0.9288, 0.2031, 0.9314], ["O", 0.1559, 0.4447, 0.4184], ["Al", 0.1028, 0.8861, 0.0492], ["Al", 0.7525, 0.6147, 0.5297], ["O", 0.7386, 0.9743, 0.5551], ["Al", 0.51, 0.6431, 0.165], ["Al", 0.6034, 0.7665, 0.9336], ["O", 0.176, 0.1069, 0.8611], ["O", 0.9696, 0.8131, 0.0272], ["O", 0.2294, 0.7509, 0.6063], ["B", 0.4369, 0.8974, 0.3971], ["O", 0.4843, 0.5128, 0.2708], ["O", 0.8539, 0.5723, 0.6446], ["O", 0.2261, 0.1314, 0.2527], ["O", 0.7229, 0.8616, 0.9426], ["O", 0.0317, 0.5195, 0.73], ["O", 0.14, 0.2556, 0.5023], ["O", 0.341, 0.3263, 0.1456], ["O", 0.0461, 0.4127, 0.043], ["Al", 0.8843, 0.0006, 0.7088], ["Al", 0.701, 0.8529, 0.6363], ["Al", 0.8973, 0.8056, 0.8743], ["O", 0.1521, 0.8034, 0.1733], ["Al", 0.2816, 0.8982, 0.6114], ["O", 0.376, 0.7236, 0.1192], ["O", 0.8169, 0.6934, 0.177], ["O", 0.056, 0.0257, 0.0812], ["O", 0.9876, 0.598, 0.0858], ["O", 0.3446, 0.9539, 0.7457], ["O", 0.7077, 0.2928, 0.7769], ["O", 0.6131, 0.95, 0.0933], ["Al", 0.0124, 0.2699, 0.0417], ["Al", 0.655, 0.1562, 0.7296], ["O", 0.4236, 0.6189, 0.5913], ["O", 0.8233, 0.6543, 0.9079], ["Al", 0.5225, 0.535, 0.8982], ["Al", 0.5555, 0.4549, 0.4066], ["Al", 0.2069, 0.9723, 0.8186], ["Al", 0.0754, 0.9841, 0.5244], ["B", 0.7117, 0.3701, 0.1359], ["B", 0.184, 0.3693, 0.5107], ["O", 0.1355, 0.9096, 0.6944], ["O", 0.5818, 0.7217, 0.2778]]}, "run_times": ["r²SCAN and HSE06 on the channel in our DFT code, 2 runs (3 to 12 atoms): 8 to 30 s each on 16 vCPUs (AMD EPYC, Intel Xeon).", "melt and quench of the film with PET-MAD, 16 runs (152 atoms): 932 to 2,640 s each on 4 vCPUs (AMD EPYC, Intel Xeon).", "relaxation of the sheet on the film with PET-MAD and D3, 16 runs (188 atoms): 267 to 714 s each on 4 vCPUs (AMD EPYC, Intel Xeon).", "r²SCAN+rVV10 relaxation of the stack in our DFT code, 16 runs (188 atoms): 43 to 129 s each on 16 vCPUs (AMD EPYC, Intel Xeon).", "melt, quench and vibrations of the glass with PET-MAD, on its energy's gradient, 6 runs (125 atoms): 3,114 to 3,451 s each on 4 vCPUs (Intel Xeon).", "r²SCAN relaxation of the glass in our DFT code, 6 runs (125 atoms): 137 to 640 s each on 16 vCPUs (AMD EPYC, Intel Xeon).", "levels of the glass in our DFT code, once with HSE06 and twice with dielectric-dependent PBE0, 6 runs (125 atoms): 153 to 411 s each on 16 vCPUs (AMD EPYC, Intel Xeon)."]}